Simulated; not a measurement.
{"formula": "LiAg5F6", "space_group": "C2/m", "property": "band gap", "method": {"name": "HSE06, without phonons or spin–orbit coupling, but for the values that name the coupling", "program": "dft", "known_error": "In our tests on 80 compounds of Cu or Ag, HSE06 missed the measured gap by 0.35 eV on average, and was usually too narrow."}, "notes": ["HSE06's band edges were sought on its k-mesh, at points where the ground state's bands lie at or near their edges, and where its own levels pointed to a narrower gap. So a place that symmetry doesn't fix is usually taken from those bands, and is only rough.", "Coordinates of k are in the reciprocal axes of the conventional cell."], "values": {"band_gap_eV": 1.67, "gap_type": "indirect, but nearly direct", "valence_top_at": "near k = (0.66, 0, −0.31)", "conduction_bottom_at": "Γ", "least_direct_gap_eV": 1.68, "least_direct_gap_at": "Γ", "band_gap_with_spin_orbit_eV": 1.63}, "structure": {"cell": {"a": 6.212, "b": 9.752, "c": 5.561, "beta": 108.92}, "sites": [["Li", "2a", 0, 0, 0], ["Ag", "2d", 0, 0.5, 0.5], ["Ag", "4g", 0, 0.3485, 0], ["Ag", "4h", 0, 0.1917, 0.5], ["F", "4i", 0.1957, 0, 0.7577], ["F", "8j", 0.2122, 0.1453, 0.2139]], "relaxed_in": "r²SCAN", "starting_structure": "a calculated one from the Alexandria database"}, "ground_state": {"method": "r²SCAN", "program": "dft", "energy_above_hull_meV_per_atom": 28, "band_gap_eV": 0.38, "magnetic_order": "none"}, "notes_on_the_results": {"notes": ["The gap with spin–orbit coupling is HSE06's, less the 0.04 eV that the coupling takes from the gap in r²SCAN on this structure."]}, "run_times": {"this_property": ["HSE06 single point with band energies (12 atoms, 105 k-points, bands at 8 k-points): 24 s on 16 vCPUs (AMD EPYC).", "r²SCAN+SOC single point with band energies (12 atoms, 96 k-points, with a search for the band edges over many further k-points): 14 s on 16 vCPUs (AMD EPYC).", "Together these used 10 vCPU-minutes.", "Of these, the runs added for a study of the band edges with spin–orbit coupling (methods run: r²SCAN+SOC) used 3.7 vCPU-minutes.", "A calculation may also rest on runs that weren't added for it."]}}